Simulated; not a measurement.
{"formula": "LaYSbTe", "space_group": "R3m", "property": "Bader charges", "method": {"name": "r²SCAN+rVV10, with Bader's analysis of the density", "program": "our DFT code", "known_error": "In our tests on over 100 crystals, our DFT code's and VASP's mean charges of an element differed by 0.01 e in the median, and by about 0.3 e at most, in perchlorates, where our DFT code's match a calculation with all the electrons."}, "notes": ["A Bader charge is not an oxidation state: in a salt it's usually smaller, and in an alloy it also counts how the atoms share the space.", "Our own script averages the atoms' charges, and gives any maximum of the density on a bond between two like atoms of a non-metal or metalloid to those atoms.", "Electrons between the atoms, as in an electride, count as an atom's unless the density has a maximum there.", "The values leave out spin–orbit coupling."], "structure": {"cell": {"a": 4.472, "c": 21.979}, "sites": [["La", "3a", 0, 0, 0], ["Y", "3a", 0, 0, 0.4935], ["Sb", "3a", 0, 0, 0.7517], ["Te", "3a", 0, 0, 0.2417]], "relaxed_in": "r²SCAN+rVV10", "starting_structure": "a calculated one from the Alexandria database"}, "values": {"mean_charges_e": {"La": 1.53, "Y": 1.72, "Sb": -1.79, "Te": -1.45}, "mean_basin_volumes_Å3": {"La": 24.4, "Y": 17.2, "Sb": 42.7, "Te": 42.6}}, "ground_state": {"method": "r²SCAN+rVV10", "program": "our DFT code", "energy_above_hull_meV_per_atom": 13, "magnetic_order": "none"}, "run_times": {"this_property": ["Our DFT code, r²SCAN+rVV10 single point with Bader charges (4 atoms, 1,728 k-points): 39 s on 4 vCPUs (AMD EPYC)."]}}